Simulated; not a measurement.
{"formula": "SmRh3C", "space_group": "Pm-3m", "property": "Seebeck coefficient against doping and temperature", "of": {"carriers": "holes"}, "method": {"name": "Boltzmann equation at a constant relaxation time, on r²SCAN's bands with spin–orbit coupling", "program": "VASP 6.6.1 and BoltzTraP2 26.3.1", "known_error": "In our tests on six undoped semimetals at 300 K, it had the wrong sign in four, and missed the measured coefficients by 9 to 177 μV/K. In later tests with our DFT code on ScAs and WSi₂, whose bands overlap by over 1 eV, it had the right signs, and missed their small coefficients by up to 7 μV/K. Our only test on a doped crystal whose bands overlap by over 0.1 eV in r²SCAN was Cu₃SbSe₄, which is really a semiconductor, and there it missed measured coefficients by up to 340 μV/K."}, "notes": ["The bands are VASP's, with its own PAW files, since our DFT code can't give spin–orbit coupling with the PAW files that we made to hold 4f in the core. So their gap without the coupling can differ from the ground state's.", "Each mass is that of one parabolic band with as many holes and the same conductivity or Seebeck coefficient. Those are of the holes alone, and count the undoped crystal's own among them.", "While one sign of carrier conducts, the coefficient depends on how the relaxation time changes with energy, and not on its length. The second set of values has scattering in proportion to the density of states, which in doped crystals missed measurements by more, nearly always falling short, and sometimes had the wrong sign. Among undoped semimetals it had the measured sign in CoSi, NbP, NbAs, TaAs and ScAs, but on r²SCAN's bands not in Fe₂VAl.", "Doping only moves the Fermi level in the static crystal's bands, which is crude at 10²¹ per cm³. Phonon drag and polarons are left out, and whether the crystal can be so doped or so heated isn't calculated.", "The remaining notes are on the crystal's structure and ground state.", "Sm is calculated as trivalent, with its 4f electrons held in the core, so their moment and levels are left out. Its PAW file is pslibrary's, regenerated with an added f projector that was set by agreement with VASP."], "caution": "Some of these results are doubtful; see the notes after them.", "values": {"net_doping_per_cm3": [1e+18, 1e+19, 1e+20, 1e+21], "seebeck_coefficient_microvolt_per_K": {"300 K": [-8, -8, -7, -2], "600 K": [-12, -12, -12, 3], "900 K": [-12, -12, -11, 8]}, "seebeck_coefficient_with_scattering_by_density_of_states_microvolt_per_K": {"300 K": [7, 7, 7, 33], "600 K": [23, 23, 24, 27], "900 K": [29, 29, 29, 16]}, "conductivity_over_relaxation_time_1e18_per_ohm_m_s": {"300 K": [120, 120, 120, 110], "600 K": [120, 120, 120, 110], "900 K": [130, 130, 120, 120]}, "undoped_seebeck_coefficient_microvolt_per_K": {"300 K": -8, "600 K": -12, "900 K": -12}, "undoped_seebeck_coefficient_with_scattering_by_density_of_states_microvolt_per_K": {"300 K": 7, "600 K": 23, "900 K": 29}, "undoped_conductivity_over_relaxation_time_1e18_per_ohm_m_s": {"300 K": 120, "600 K": 120, "900 K": 130}, "undoped_carriers_of_each_sign_per_cm3": {"300 K": 1.1e+21, "600 K": 1.1e+21, "900 K": 1.2e+21}, "fermi_level_below_the_valence_band_top_eV": {"300 K": [1.44, 1.44, 1.45, 1.57], "600 K": [1.45, 1.45, 1.46, 1.57], "900 K": [1.45, 1.46, 1.47, 1.56]}, "conductivity_mass_in_electron_masses": {"300 K": [0.35, 0.35, 0.35, 0.37], "600 K": [0.35, 0.35, 0.36, 0.39], "900 K": [0.37, 0.37, 0.38, 0.43]}, "seebeck_mass_in_electron_masses": {"300 K": [0.27, 0.27, 0.27, 0.32], "600 K": [0.29, 0.29, 0.3, 0.45], "900 K": [0.37, 0.37, 0.38, 0.58]}, "highest_power_factor_over_relaxation_time_1e10_W_per_m_K2_s": {"600 K": 0.075, "900 K": 0.77}, "doping_at_that_power_factor_per_cm3": {"600 K": 1e+21, "900 K": 1e+21}, "seebeck_coefficient_at_that_power_factor_microvolt_per_K": {"600 K": 3, "900 K": 8}, "overlap_of_these_bands_eV": 1.65}, "structure": {"cell": {"a": 4.18}, "sites": [["Sm", "1a", 0, 0, 0], ["Rh", "3c", 0, 0.5, 0.5], ["C", "1b", 0.5, 0.5, 0.5]], "relaxed_in": "r²SCAN", "starting_structure": "a calculated one from the Materials Project"}, "ground_state": {"method": "r²SCAN", "program": "our DFT code", "energy_above_hull_meV_per_atom": 0, "magnetic_order_without_4f_moments": "none"}, "notes_on_the_results": {"notes": ["The undoped crystal's own electrons and holes change the coefficient by 10 μV/K or more up to 10²⁰ per cm³ at 300 K, up to 10²¹ at 600 K and up to 10²¹ at 900 K, and the second set's often at heavier doping and lower temperature too. Those values, of which some even have their sign reversed, hang on the overlap, and on giving electrons and holes the same relaxation time. r²SCAN can close a real gap. In our DFT code and without spin–orbit coupling, HSE06 gives these bands no gap.", "The bands have an overlap of 1.65 eV, against an overlap of 1.73 eV without spin–orbit coupling. A narrow gap or an overlap can change much with the method, and these results with it. The 4f electrons of Sm are held in the core. That leaves out their moments, which would scatter the carriers, and their levels, which may lie in the gap and trap them.", "Within 0.3 eV of their top, the valence bands have maxima at R (one valley). Valleys with a barrier of under 15 meV between them count as one.", "BoltzTraP2 interpolated the bands from 645 k-points that symmetry leaves distinct, and misses further points in and around the overlap by about 2 meV.", "If the real crystal has a gap, even HSE06 may leave it too narrow or closed, since the structure was relaxed without one, which can move the bonds that set it.", "The undoped values hang on the overlap, and the coefficient above all on the assumption that electrons and holes have the same relaxation time. At 300, 600 and 900 K the two sets disagree even in its sign, so the bands alone don't settle it.", "The highest power factor is sought among the dopings of 10¹⁷ to 10²¹ per cm³ that give the coefficient the carriers' own sign, and leave the Fermi level within 0.5 eV of the overlap. At 600 and 900 K it is still rising at one of those limits. At 300 K there is no such doping. At 600 and 900 K its coefficient is under 100 μV/K in size, so the carriers' own conduction of heat would leave a poor thermoelectric."]}, "run_times": {"this_property": ["VASP, r²SCAN single point, 2 runs (5 atoms): 37 s (54 k-points, light settings) and 43 s (686 k-points) on 4 vCPUs.", "VASP, r²SCAN single point with band energies (5 atoms, 686 k-points, bands at 78 k-points): 1.7 min on 4 vCPUs (AMD EPYC).", "VASP, r²SCAN+SOC single point with band energies, 4 runs (5 atoms, 686 k-points): from 4.3 min (bands at 28 k-points) to 13 min (bands at 245 k-points) on 16 vCPUs, summing to 38 min.", "BoltzTraP2, band interpolation and Boltzmann transport (5 atoms, 9 bands, 645 irreducible k-points): 36 s on 4 vCPUs (AMD EPYC).", "BoltzTraP2, band interpolation and search for valleys (5 atoms, 9 bands, 645 irreducible k-points): 29 s on 4 vCPUs (AMD EPYC).", "Together these used 10 vCPU-hours."]}}